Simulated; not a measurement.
{"formula": "PbBiO2Cl", "space_group": "Cmcm", "property": "relaxed structure and ground state", "method": {"name": "PBEsol", "program": "VASP 6.6.1", "in_general": "The crystal is relaxed with density functional theory in VASP, a plane-wave PAW code, using PBEsol, a GGA functional, with spin. DFT starts from a learned potential's guess (PET-MAD or PET-OMat) where that lies near the starting structure, and from the starting structure too where the guess goes far. A few collinear magnetic orders are tried wherever a moment survives, and the relaxation keeps the starting symmetry unless such an order lowers it. All this is at 0 K, for perfectly ordered crystals, without zero-point energy, spin–orbit coupling, a Hubbard U or long-range dispersion forces. VASP gives the energies, forces and stresses, and our own optimiser moves the atoms and the cell, with the stress corrected for the finite cutoff.", "caveats": ["Spin–orbit coupling, which is left out, may narrow this gap. In our tests on 266 insulators with bismuth, pooled over methods from PBE and r²SCAN to hybrids and G₀W₀, it took 0.45 eV off the gap in the median, and up to 1.7."]}, "values": {"volume_Å3_per_atom": 19.19, "density_g_per_cm3": 8.37, "formation_energy_eV_per_atom": -1.314, "band_gap_eV": 1.95, "least_direct_gap_eV": 1.99, "magnetic_order": "none"}, "structure": {"cell": {"a": 5.616, "b": 12.268, "c": 5.571}, "sites": [["Pb", "4c", 0, 0.1084, 0.25], ["Bi", "4c", 0, 0.4092, 0.25], ["O", "8e", 0.2617, 0, 0], ["Cl", "4c", 0, 0.7547, 0.25]], "relaxed_in": "PBEsol", "starting_structure": "a measured one from the Crystallography Open Database", "before_relaxation": {"space_group": "Cmcm", "cell": {"a": 5.627, "b": 12.425, "c": 5.575}, "sites": [["Pb", "4c", 0, 0.115, 0.25], ["Bi", "4c", 0, 0.41, 0.25], ["O", "8e", 0.25, 0, 0], ["Cl", "4c", 0, 0.75, 0.25]]}}, "measured": ["Measured at an unlisted temperature: a = 5.627 Å, b = 12.425 Å and c = 5.575 Å (Arkiv for Mineralogi och Geologi 2, 565, 1960; COD 9012425). The relaxed volume is 1.5% smaller. In the measured cell, the relaxed fractional coordinates put every atom within 0.09 Å of its measured place."], "notes_on_the_results": {"notes": ["Relaxed PbBiO₂Cl: space group Cmcm, 10 atoms in the primitive cell, 19.19 Å³ per atom, 8.37 g/cm³", "Neighbours: Pb has 4 O at 2.42 Å and 4 Cl (2 at 3.25 and 2 at 3.33 Å). Bi has 4 O at 2.23 Å and 4 Cl (2 at 3.39 and 2 at 3.44 Å). O has 2 Bi at 2.23 Å and 2 Pb at 2.42 Å. Cl has 4 Pb (2 at 3.25 and 2 at 3.33 Å) and 4 Bi (2 at 3.39 and 2 at 3.44 Å). The shortest Bi–Bi distance is 3.57 Å, Pb–Bi 3.69 Å and Pb–Pb 3.85 Å.", "Formation energy: −1.314 eV per atom, from fcc Pb (space group Fm-3m), rhombohedral Bi (space group R-3m), O₂ molecules and Cl₂ molecules.", "Magnetism: no moments survive from a start with parallel spins.", "Band gap (PBEsol): 1.95 eV, indirect, from a point near k = (0.57, 0, 0.43) to Γ. The least direct gap is 1.99 eV, at Γ. Spin–orbit coupling, which is left out, may narrow this gap. In our tests on 266 insulators with bismuth, pooled over methods from PBE and r²SCAN to hybrids and G₀W₀, it took 0.45 eV off the gap in the median, and up to 1.7. Here k is in the reciprocal axes of the conventional cell."]}, "run_times": {"this_calculation": ["VASP, PBEsol single point (10 atoms, 36 k-points, spin-polarised, light settings): 46 s on 16 vCPUs (Intel Xeon).", "The learned potential PET-OMat, finite-difference Hessian to precondition DFT's relaxation, 2 runs (10 atoms): 8 to 12 s each on 4 vCPUs (AMD EPYC).", "VASP, PBEsol relaxation, 2 runs (10 atoms): 1.9 min (120 k-points, 3 steps) and 2.1 min (36 k-points, 4 steps) on 16 vCPUs.", "VASP, PBEsol single point with band energies (10 atoms, 48 k-points, bands at 116 k-points): 1.7 min on 16 vCPUs (AMD EPYC).", "Together these used 1.7 vCPU-hours."]}}